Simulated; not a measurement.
{"formula": "Sb3O7F", "space_group": "Cmmm", "property": "Bader charges", "method": {"name": "r²SCAN, with Bader's analysis of the density", "program": "our DFT code", "known_error": "In our tests on over 100 crystals, our DFT code's and VASP's mean charges of an element differed by 0.01 e in the median, and by about 0.3 e at most, in perchlorates, where our DFT code's match a calculation with all the electrons."}, "notes": ["A Bader charge is not an oxidation state: in a salt it's usually smaller, and in an alloy it also counts how the atoms share the space.", "Our own script averages the atoms' charges, and gives any maximum of the density on a bond between two like atoms of a non-metal or metalloid to those atoms.", "The values leave out spin–orbit coupling."], "caution": "The crystal's structure or ground state is in some doubt; see the notes after the results.", "values": {"mean_charges_e": {"Sb": 3.23, "O": -1.27, "F": -0.78}, "mean_basin_volumes_Å3": {"Sb": 8.5, "O": 13.2, "F": 12.7}}, "structure": {"cell": {"a": 6.398, "b": 10.831, "c": 3.777}, "sites": [["Sb", "2a", 0, 0, 0], ["Sb", "4i", 0, 0.3041, 0], ["O", "2d", 0, 0, 0.5], ["O", "4j", 0, 0.3184, 0.5], ["O", "8p", 0.1907, 0.1465, 0], ["F", "2b", 0.5, 0, 0]], "relaxed_in": "r²SCAN", "starting_structure": "a calculated one from the Materials Project"}, "ground_state": {"method": "r²SCAN", "program": "our DFT code", "energy_above_hull_meV_per_atom": 39, "magnetic_order": "none"}, "notes_on_the_results": {"notes": ["The remaining notes are on the crystal's structure and ground state.", "In r²SCAN, a gap as narrow as this crystal's is often half the real one, or less."]}, "run_times": {"this_property": ["Our DFT code, r²SCAN single point with Bader charges (11 atoms, 704 k-points): 24 s on 4 vCPUs (AMD EPYC)."]}}